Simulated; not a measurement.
{"formula": "Lu4Hf3O12", "space_group": "P-1", "property": "point defect", "of": {"defect": "Mg on Lu's site", "site": ["Lu", "2i", 0.3063, 0.1349, 0.6112]}, "method": {"name": "r²SCAN supercell at one k-point, searched from several starting structures in PBEsol, corrected for its size, and set against HSE06's band edges", "program": "VASP 6.6.1, with our DFT code for the band edges and the permittivity, and pydefect 0.10.1 for the correction", "known_error": "Twenty-four acceptors' levels were 0.26 eV from measured ones on average, and mostly too deep; formation energies were 0.5 eV off for Schottky and Frenkel pairs, nearly all in halides, and a like calculation of neutral oxygen vacancies was 0.8 eV off."}, "notes": ["The band edges are HSE06's, by our DFT code, 6.2 eV apart. Aligned by the mean electrostatic potential, HSE06's valence-band top lies 0.82 eV below r²SCAN's, and its conduction-band bottom 0.32 eV above r²SCAN's, whose gap is 5.06 eV with the supercell's settings. These values leave out spin–orbit coupling, which narrows the ground state's gap by 0.15 eV. Unless it is said below, a deep level stays put while those edges move, so its depth changes by that edge's shift.", "This Mg has no valence electron left to give once the defect's charge is −1, so at +1 the further holes are on the host's atoms. Only the nearest neighbours are listed, so longer bonds may be left out.", "The remaining notes are on the crystal's structure and ground state.", "The gap in r²SCAN is typically 20 to 30% too narrow, by our tests.", "With spin–orbit coupling a gap in r²SCAN is usually too narrow, so it needn't be nearer the real one than the gap without."], "caution": "Some of these results are doubtful; see the notes after them.", "values": {"stable_charges": null, "transition_levels": null, "formation_energy_with_fermi_level_at_valence_band_top_eV": null, "formation_energy_with_fermi_level_in_mid_gap_eV": null}, "structure": {"cell": {"a": 6.237, "b": 6.259, "c": 6.438, "alpha": 99.86, "beta": 98.75, "gamma": 99.48}, "sites": [["Lu", "2i", 0.3063, 0.1349, 0.6112], ["Lu", "2i", 0.3882, 0.6986, 0.8662], ["Hf", "1a", 0, 0, 0], ["Hf", "2i", 0.1509, 0.6039, 0.3291], ["O", "2i", 0.0284, 0.6771, 0.8864], ["O", "2i", 0.0822, 0.9185, 0.3075], ["O", "2i", 0.1721, 0.4267, 0.5736], ["O", "2i", 0.3157, 0.0699, 0.941], ["O", "2i", 0.4142, 0.5812, 0.1787], ["O", "2i", 0.4149, 0.8116, 0.5681]], "relaxed_in": "r²SCAN", "starting_structure": "a guess, made by putting other elements into another crystal's structure, and relaxing or resizing it with learned potentials"}, "ground_state": {"method": "r²SCAN", "program": "our DFT code", "energy_above_hull_meV_per_atom": 0, "magnetic_order": "none"}, "notes_on_the_results": {"notes": ["Charges from +3 to −1 were calculated, in a supercell of 76 atoms whose images lie 9.5 Å apart. There, at one mean-value k-point, away from Γ, VASP relaxed 16 defect structures with PBEsol, and then, with r²SCAN, the best at each charge that the defect held. A relaxation stops, often at its first step in the second functional, once it is predicted to gain under 4 meV more in the first or 8 meV in the second, and that gain is counted. One that runs out of steps may have up to 50 meV left. The size correction (after Kumagai and Oba) uses a static permittivity of 16.2 to 19.9 by axis. Of two sites it is on the one that is lowest at a charge of −1, by 0.12 eV in PBEsol. Its other charges were started only there, and on another site its levels may differ.", "The defect's levels aren't settled, since r²SCAN puts Lu's 4f levels so high that they make much of the valence-band top, and would take a hole that belongs elsewhere.", "What follows is what came out all the same, and none of it is settled. As the Fermi level rises through the gap, the defect's charge goes from +1 to 0, then −1. (+1/0) isn't settled: it comes out 0.51 eV above the valence-band top and 5.69 eV below the conduction-band bottom, but would move towards the trapped hole's level by as much as that one is too deep. The crossing (+1/−1) doesn't depend on that, and lies 0.76 eV above the valence-band top. (0/−1) lies 1.01 eV above the valence-band top and 5.19 eV below the conduction-band bottom: its hole traps itself on a single O (one with 1 Hf, 2 Lu and 1 Mg neighbours). That comes from the closed shell's own orbital, counted from the band edge, which avoids the self-interaction that spreads such a carrier. This level moves with that edge, so HSE06's shift is no part of its depth.", "At a charge of −1, it has 6 O at 2.08 to 2.37 Å, where Lu had 7 O at 2.17 to 2.54 Å (of which 1 O is now 2.91 Å away). At a charge of +1, it has 6 O at 1.93 to 2.74 Å, where Lu had 7 O at 2.17 to 2.54 Å (of which 1 O is now 2.62 Å away), and lies 0.4 Å off the site, and one O atom has moved 1.3 Å off its site, and two O have formed a bond of 1.52 Å. At a charge of 0 the defect has the trapped hole. 62% of its orbital is on one O, with 12% on another O nearby. The first O's bond to Hf, of 2.02 Å, lengthens by 0.14 Å, its 2 bonds to Lu, of 2.19 to 2.37 Å, lengthen by between 0.05 and 0.28 Å, and its bond to Mg, of 2.30 Å, hardly changes.", "Formation energy, not settled: −0.04 eV with the Fermi level in mid-gap (1.54 eV at the valence-band top and −3.14 eV at the conduction-band bottom), under the conditions of growth that favour the defect most, with chemical potentials, counted from the elements at 0 K, of −4.85 eV for Mg and −8.10 eV for Lu, in equilibrium with O₂ gas at 1000 K and 1 bar, solid HfO₂ from the Materials Project and solid MgO from the Materials Project. Where the energy is below zero, the defect would form until it had moved the Fermi level.", "At a charge of 0 the defect can capture an electron from the conduction-band bottom, which frees 5.19 eV. Its luminescence isn't settled, since its levels aren't, so these numbers are only for information. The atoms then move, by 3.6 amu^½ Å in mass-weighted distance, and give 1.21 eV to phonons, so the emission peaks at 3.98 eV. Of that relaxation, 0.35 eV is the correction for the cell's size, mostly for the ions' polarisation beyond it. The motion and its forces are only those within the cell. By the forces that set off that motion, the phonons' mean energy is 51 meV, and so the Huang–Rhys factor is 24. That makes the band 0.59 eV wide at half its height in the cold, and 0.67 eV at 300 K. The two states' parabolas cross 3.3 eV up, which is the classical barrier to capture without light. Any error in HSE06's gap passes into these energies.", "These further numbers aren't settled. A state at a charge of +2 isn't counted, since this method can't put a further, loosely held hole on the same footing as the trapped first one. If it is counted, then by r²SCAN's own states, at +3, +2, +1, 0 and −1, without the trapped one, (+2/−1) lies 0.78 eV above the valence-band top."]}, "run_times": {"this_property": ["Our DFT code, r²SCAN single point (19 atoms, 48 k-points): 23 s on 4 vCPUs (AMD EPYC).", "Our DFT code, HSE06 single point with band energies (19 atoms, 3×3×3 k-mesh, bands at 6 k-points): 2.7 min on 16 vCPUs (AMD EPYC).", "Our DFT code, r²SCAN single point with band energies (19 atoms, 100 k-points, bands at 4 k-points): 15 s on 16 vCPUs (AMD EPYC).", "Our DFT code, r²SCAN DFPT Γ-point phonons, permittivity and Born charges with their ground state (19 atoms, 48 k-points, further k-points of its own for the field's response): 81 s on 16 vCPUs (AMD EPYC).", "pydefect, finite-size charge corrections, 28 runs: 2 to 3 s each on 4 vCPUs, summing to 65 s.", "Its runs, timed or not, include those on the perfect crystal, and any on an element, but not those behind its hull of competing phases."]}}